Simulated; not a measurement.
{"formula": "LiAg2PS4", "space_group": "I-42m", "property": "point defect", "of": {"defect": "interstitial Ag"}, "method": {"name": "r²SCAN supercell at one k-point, searched from several starting structures in PBEsol, corrected for its size, and set against HSE06's band edges", "program": "VASP 6.6.1, with our DFT code for the band edges and the permittivity, and pydefect 0.10.1 for the correction"}, "notes": ["Charges from +3 to −1 were calculated, in a supercell of 48 atoms whose images lie 10.4 Å apart. There, at one mean-value k-point, away from Γ, VASP relaxed twelve defect structures with PBEsol, and then, with r²SCAN, the best at each charge that the defect held. A relaxation stops, often at its first step in the second functional, once it is predicted to gain under 4 meV more in the first or 8 meV in the second, and that gain is counted. One that runs out of steps may have up to 50 meV left. The size correction (after Kumagai and Oba) uses a static permittivity of 8.2 to 8.6 by axis.", "Where Ag has a partly filled d or f shell, its levels are less sure, since r²SCAN misplaces such a shell.", "The remaining notes are on the crystal's structure and ground state.", "r²SCAN puts Cu's and Ag's filled d levels too high, so such a compound's gap is typically 0.6 to 1.1 eV too narrow, and can close."], "caution": "Some of these results are doubtful; see the notes after them.", "values": {"stable_charges": null, "transition_levels": null, "formation_energy_with_fermi_level_at_valence_band_top_eV": null, "formation_energy_with_fermi_level_in_mid_gap_eV": null}, "structure": {"cell": {"a": 5.605, "c": 10.832}, "sites": [["Li", "2a", 0, 0, 0], ["Ag", "4d", 0, 0.5, 0.25], ["P", "2b", 0, 0, 0.5], ["S", "8i", 0.2147, 0.2147, 0.393]], "relaxed_in": "r²SCAN", "starting_structure": "a calculated one from the Open Quantum Materials Database"}, "ground_state": {"method": "r²SCAN", "program": "our DFT code", "energy_above_hull_meV_per_atom": 22, "magnetic_order": "none"}, "notes_on_the_results": {"notes": ["The band edges are HSE06's, by our DFT code, 2.8 eV apart. Aligned by the mean electrostatic potential, HSE06's valence-band top lies 0.50 eV below r²SCAN's, and its conduction-band bottom 0.26 eV above r²SCAN's, whose gap is 2.01 eV with the supercell's settings. Unless it is said below, a deep level stays put while those edges move, so its depth changes by that edge's shift.", "The defect's levels aren't settled, since at a charge of −1 the whole cell rearranged. Started from the same rearrangement, the perfect supercell gains nothing that matters in PBEsol, so the rearrangement is the defect's own, and reaches too far for this cell.", "The study goes on without counting those runs of the defect, so none of the numbers below is settled. That leaves no calculated state at a charge of −1, though one there may be stable. It may lie far lower, so any formation energy below may be far too high, and any charge beyond those that were calculated is a guess. As the Fermi level rises through the gap, the defect's charge goes from +1 to 0. (+1/0) isn't settled: at a charge of 0, the search for a trapped electron found only one that has at most a quarter of its orbital on any one atom, and whose depth this method can't give. Such a carrier can still be a small polaron that one atom shares with its neighbours. By r²SCAN or r²SCAN+rVV10, with the self-interaction taken out, most that we examined had over two thirds of their orbital on seven atoms. It isn't known whether the defect can turn negative.", "At a charge of +1, it has 3 S at 2.45 to 2.89 Å, 1 Li at 2.83 Å and 1 Ag at 2.98 Å, and one Li atom has moved 2.0 Å away from it.", "Formation energy, not settled: 1.45 eV with the Fermi level in mid-gap (0.07 eV at the valence-band top and 2.77 eV or less at the conduction-band bottom), under the conditions of growth that favour the defect most, with a chemical potential, counted from the element at 0 K, of −0.08 eV for Ag, in equilibrium with solid Ag₃PS₄ from the Materials Project, solid Li₂AgPS₄ (structure by analogy), solid Ag₇PS₆ from the Materials Project and solid Li₄P₂S₆. Under the conditions that favour it least, it costs 0.29 eV more. These energies put the crystal 22 meV per atom above its competing phases of other formulas, which is within the functional's error, so it is taken as level with them, which narrows the chemical potentials' range or fixes them.", "These further numbers aren't settled. A state at a charge of −1 isn't counted, since the whole cell rearranged. A state at a charge of 0 isn't counted, since a carrier might trap itself more deeply. If they are counted, then by r²SCAN's own states, at +1, 0 and −1, (+1/−1) lies 0.86 eV below the conduction-band bottom, and the metastable (+1/0) lies 0.70 eV below the conduction-band bottom. At a charge of 0 the search for a trapped electron found one that is bound by 0.84 eV, but only 22% of it lies on its leading atom. The distortion that traps the electron costs 0.89 eV, so that its light would peak at 1.03 eV.", "Only its likeliest places were calculated, so a lower one may have been missed. At a charge of +1 it has pushed one Li so far that it may have taken that atom's site, and left that atom as the interstitial. The two may then cost less apart. Only the nearest neighbours are listed, so longer bonds may be left out."], "on_the_method": {"known_error": "This sort of defect wasn't checked systematically, but donors' levels deeper than 0.1 eV were 0.4 eV from measured ones on average, and anion vacancies' 0.6 eV; formation energies were 0.5 eV off for Schottky and Frenkel pairs, nearly all in halides, and a like calculation of neutral oxygen vacancies was 0.8 eV off."}}, "run_times": {"this_property": ["Our DFT code, r²SCAN single point (8 atoms, 75 k-points): 4 s on 4 vCPUs (AMD EPYC).", "Our DFT code, HSE06 single point with band energies (8 atoms, 75 k-points, bands at 3 k-points): 31 s on 16 vCPUs (AMD EPYC).", "Our DFT code, r²SCAN single point with band energies (8 atoms, 5×5×5 k-mesh, bands at 4 k-points): 5 s on 4 vCPUs (AMD EPYC).", "Our DFT code, r²SCAN DFPT Γ-point phonons, permittivity and Born charges with their ground state (8 atoms, 5×5×5 k-mesh, further k-points of its own for the field's response): 17 s on 16 vCPUs (AMD EPYC).", "pydefect, finite-size charge corrections, 17 runs: 2 to 4 s each on 4 vCPUs (AMD EPYC), summing to 43 s.", "Its runs, timed or not, include those on the perfect crystal, and any on an element, but not those behind its hull of competing phases."]}}